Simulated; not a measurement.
{"material": "amorphous In₈₄Sn₉Zn₇ oxide", "family": "amorphous oxide semiconductors", "design": {"base": "In", "second": "Sn", "second_percent": 9, "third": "Zn", "third_percent": 7, "fourth": null, "fourth_percent": 0}, "nominal_atomic_percent": {"In": 33.47, "O": 60.16, "Sn": 3.59, "Zn": 2.79}, "method": "The learned potential PET-MAD-S 1.6 cooled 6 melts of about 102 atoms (starting temperature 3100 to 3500 K) at 74 to 700 K/ps, with its pressure corrected to DFT's, to 45% of their starting temperature, and then to 300 K in a few ps. r²SCAN+rVV10 then relaxed each glass's atoms and volume at 0 K. Springs kept the hot anions from pairing. So fast a quench leaves more disorder than a real glass has, and the composition may really crystallise or unmix. VASP then calculated the cells in r²SCAN+rVV10 at one k-point, without spin. A cell counts as relaxed if no force is over 0.15 eV/Å. A learned potential proposes how the ions follow a strain or a field, and directions in which it slides are pinned. That can leave one cell's modulus a fifth too high. The moduli are Voigt's averages, an upper bound. Neighbours are counted within 1.32 times the cation's usual distance to its three nearest anions, and their means are over the cations. The mean bond length averages each kind of bond's median. The formation energy is from the elements' crystals and molecules, whose runs had their own cutoff and k-meshes, with no correction. The electrons' responses are plain r²SCAN's. ε∞ is from our DFT code, by perturbation theory on a 3×3×3 mesh, with the cells as VASP had relaxed them. The ions' part of κ is VASP's, with Born charges from a finite field at one k-point. The spectrum is VASP's, of independent electrons on a 3×3×3 mesh, with the empty bands raised by HSE06's shift. Tauc's line is fitted where α is 30,000 to 200,000 per cm, and no gap is given where it ends well below the cells' lowest transitions. The index is at 633 nm, from our DFT code's ε∞, with that spectrum's dispersion.", "check_against_measurements": {"summary": "Against measurements on dense films and bulk glasses of oxides and oxynitrides, this method's mean error, and its root-mean-square error in a change, were: density 1% low and 5% (45 cases); Young's modulus 18% low and 21% (29 cases); index 1% high and 3% (34 cases); dielectric constant κ 3% low and 37% (76 cases); Tauc gap 13% low and 23% (31 cases, and 1 with no value). Over amorphous materials of all sorts, they were 1% high and 2% for 50 bond lengths, and 1% high and 13% for 53 coordination numbers. No formation energy or thermal conductivity was compared. Those cases had ε∞ from VASP's finite field at one k-point, so the index and κ with our DFT code's ε∞ haven't been compared with measurements.", "properties": {"density": {"bar": "met", "least_change_taken_as_resolved": "12%"}, "Young's modulus": {"bar": "missed, with an error in a change of 21% (23% among films), against a bar of 11% and 64% for predicting no change", "least_change_taken_as_resolved": "26%"}, "refractive index": {"bar": "missed, with an error in a change of 4.1% among films, against a bar of 3.5% and 19% for predicting no change", "least_change_taken_as_resolved": "7%"}, "dielectric constant κ": {"bar": "missed, with an error in a change of 37% (45% among films), against a bar of 15% and 90% for predicting no change", "least_change_taken_as_resolved": "57%"}, "mean bond length": {"bar": "missed, with an error in a change of 2.7% among films, against a bar of 2% and 22% for predicting no change", "least_change_taken_as_resolved": "4%"}, "mean coordination number": {"bar": "missed, with an error in a change of 13% (15% among films), against a bar of 10% and 69% for predicting no change", "least_change_taken_as_resolved": "17%"}}}, "density_g_per_cm3": {"mean": 6.747, "standard_error": 0.052, "cells": 6}, "youngs_modulus_gpa": {"mean": 104.142, "standard_error": 4.267, "cells": 6}, "refractive_index": {"mean": 2.222, "standard_error": 0.006, "cells": 4}, "static_dielectric_constant": {"mean": 16.476, "standard_error": 0.369, "cells": 4}, "mean_coordination": {"mean": 5.56, "standard_error": 0.044, "cells": 6}, "mean_bond_length_angstrom": {"mean": 2.14, "standard_error": 0.004, "cells": 6}, "formation_energy_ev_per_atom": {"mean": -1.748, "standard_error": 0.006, "cells": 6}, "reuss_lower_bound_on_youngs_modulus_gpa": 97.167, "neighbours": {"In": {"O": {"number": 5.623, "median_distance_angstrom": 2.157}}, "O": {"In": {"number": 3.125, "median_distance_angstrom": 2.157}, "Sn": {"number": 0.349, "median_distance_angstrom": 2.066}, "Zn": {"number": 0.207, "median_distance_angstrom": 2.006}}, "Sn": {"O": {"number": 5.818, "median_distance_angstrom": 2.066}}, "Zn": {"O": {"number": 4.471, "median_distance_angstrom": 2.006}}}, "notes_on_the_results": {"remarks": ["3 of the 6 melts showed Bragg peaks at first, and ended amorphous only when cooled again, faster.", "HSE06's highest filled and lowest empty levels at Γ, which may be a defect's, lie 1.94, 1.85, 1.86, 2.02 eV apart in the cells. It puts the six levels on each side of the gap 1.08 eV further apart, on average, than r²SCAN does.", "No Tauc gap is given, since the fitted line ends below the cells' lowest transitions.", "The cells' own indices are 2.239, 2.225, 2.214, 2.212, and those cells' mean density is 6.825 g/cm³.", "These cells' mean spectrum absorbs at the index's wavelength (α is about 1,000 cm⁻¹), so that figure is the real part."]}, "run_times": ["r²SCAN response to a field in our DFT code, 4 runs (100 to 103 atoms): 29 to 37 s each on one H100."]}